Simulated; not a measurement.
{"formula": "MnSnO3", "space_group": "R-3", "property": "electric field gradients and quadrupole couplings", "method": {"name": "r²SCAN+U (U = 1.7 eV on Mn)", "program": "dft", "known_error": "In our tests on 74 crystals, none a known magnet or with a U, 83 quadrupole couplings lay typically 10% from the measured ones, but small ones can be far off, and in four salts with nearly degenerate d orbitals Fe's Mössbauer splittings were mostly 1.6 to 3 times too large."}, "notes": ["The gradients are for atoms at rest. Vzz is the tensor's principal value of largest size. A coupling is the size of eQVzz/h, for the isotope's tabulated quadrupole moment Q (Stone, IAEA, INDC(NDS)-0833, 2021).", "Spin–orbit coupling is left out, which can move the gradients at and beside Sn. In our tests it moved some heavy elements' by next to nothing, and Bi's in Bi₂Se₃ by over half.", "The gradients are those of the magnetic state, whose order, uneven filling of the orbitals or slight distortion can give a site a gradient or an asymmetry that the structure's symmetry forbids. Where it makes a site's atoms differ, the largest is given. An NQR line leaves out the hyperfine field of that order, which would split it.", "The remaining notes are on the crystal's structure and ground state.", "In our tests on oxides of divalent Mn or Ni, the gap in r²SCAN with a U was mostly too narrow, by up to 1.8 eV.", "r²SCAN+U can choose the wrong magnetic order, or give one to a crystal that really has none."], "structure": {"cell": {"a": 5.377, "c": 14.504}, "sites": [["Mn", "6c", 0, 0, 0.137], ["Sn", "6c", 0, 0, 0.3486], ["O", "18f", 0.0174, 0.3088, 0.254]], "relaxed_in": "r²SCAN+U (U = 1.7 eV on Mn)", "starting_structure": "a measured one from the Crystallography Open Database"}, "values": {"sites": {"Mn": {"Vzz_1e21_V_per_m2": 2.34, "asymmetry": 0.0, "Vzz_axis": "along c", "isotope": "55Mn", "quadrupole_coupling_size_MHz": 18.7, "highest_NQR_line_MHz": 5.61}, "Sn": {"Vzz_1e21_V_per_m2": 4.26, "asymmetry": 0.0}, "O": {"Vzz_1e21_V_per_m2": -5.91, "asymmetry": 0.61, "isotope": "17O", "quadrupole_coupling_size_MHz": 3.66, "highest_NQR_line_MHz": 1.03}}}, "ground_state": {"method": "r²SCAN+U", "program": "dft", "energy_above_hull_meV_per_atom": 1, "magnetic_order": "antiferromagnetic"}, "notes_on_the_results": {"notes": ["By Löwdin's projections, Mn's d orbitals hold 5.22 electrons, and dxy + dx²−y² − (dxz + dyz)/2 − dz² is 0.00, with z along the axis of Vzz. These counts move charge from anions to cations, so they compare only between sites with like neighbours, and to about 0.03 electron. A positive imbalance makes Vzz more positive, but uneven p orbitals, which aren't counted, often outweigh it."]}, "run_times": {"this_property": ["r²SCAN+U single point with electric field gradients (10 atoms, 7×7×7 k-mesh, spin-polarised): 23 s on 4 vCPUs (AMD EPYC).", "r²SCAN+U single point (10 atoms, 7×7×7 k-mesh, spin-polarised): 58 s on 4 vCPUs (Intel Xeon).", "Together these used 5.4 vCPU-minutes."]}}